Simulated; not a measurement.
{"series": "A radical breaks one of a surface atom's bonds (the etchant: F; the surface: Ge(111), with one H on each top Ge atom; the site: 1; the atom's end groups at first: F; the atom that the radical attacks: the reacting one; the kind of bond: one to the solid; the earlier steps' gas: HF)", "what_changes": "the number of earlier steps on that atom", "about": "These values are gathered from the members' own records, and the series may have further members that aren't given here. A pair of members is compared in the methods that have both. The methods disagree on it if two put it in opposite orders, each by more than any stated margin, and it's otherwise too close to tell if one is within that margin. Signs are counted likewise. A percentage is null where the mean size is within the margin. Agreement between methods doesn't show that they're right.", "quantities": [{"quantity": "the reaction energy, in eV", "methods_and_checks": ["Plane-wave PAW DFT on slabs in the DFT code, with no zero-point terms. A learned potential proposed the structures, r²SCAN+rVV10 converged them, and any other method is a single point on those. For five abstractions of H from silanes and germane by H or Br atoms in the gas, whose measured activation energies are 0.03 to 0.22 eV, r²SCAN+rVV10 and HSE06-D3(BJ) gave no barrier, and CCSD(T) on r²SCAN+rVV10's paths was 67% too low, so all missed our mark. The highest step of one atom's removal didn't predict the measured activation energies of eight whole etches of Si and SiO₂, and missed our mark. Three of those, all by halogens or their atoms, had a stage for which no path to a stable product was found, and the other five were off by 0.8 eV on average (about 80%). RPBE has no dispersion term, so can put a state that dispersion binds, as it does a large adsorbed molecule, far too high. The methods' agreement is therefore also counted without it."], "members": [{"member": "1, (*Ge)₂GeF₂, bond to *Ge (a back bond)", "note": "Its own record lists a doubt. One of its states has partly filled levels, and so no true spin state. It's to the lowest product found.", "r²SCAN+rVV10": -3.26, "HSE06-D3(BJ)": -2.95, "rev-vdW-DF2": -3.64, "RPBE": -3.26}, {"member": "2, (*Ge)GeF₃, bond to *Ge (a back bond)", "note": "Its own record lists a doubt. One of its states has partly filled levels, and so no true spin state. Earlier steps left its group in a pit, and the value includes the relief of any strain there.", "r²SCAN+rVV10": -2.96, "HSE06-D3(BJ)": -2.73, "rev-vdW-DF2": -3.36, "RPBE": -3.74}], "agreement": {"margin": 0.03, "all methods but RPBE": {"on_each_member's_sign": {"agree": 2, "disagree": 0}, "on_each_pair's_order": {"agree": 1, "disagree": 0}}, "all methods": {"on_each_member's_sign": {"agree": 2, "disagree": 0}, "on_each_pair's_order": {"agree": 0, "disagree": 1}}, "HSE06-D3(BJ) against r²SCAN+rVV10": {"on_each_member's_sign": {"agree": 2, "disagree": 0}, "on_each_pair's_order": {"agree": 1, "disagree": 0}, "mean_difference": 0.27, "mean_absolute_difference_as_percent_of_the_mean_size": 8.7, "mean_absolute_difference_in_changes_between_members_as_percent_of_their_mean_size": 26.7}, "rev-vdW-DF2 against r²SCAN+rVV10": {"on_each_member's_sign": {"agree": 2, "disagree": 0}, "on_each_pair's_order": {"agree": 1, "disagree": 0}, "mean_difference": -0.39, "mean_absolute_difference_as_percent_of_the_mean_size": 12.5, "mean_absolute_difference_in_changes_between_members_as_percent_of_their_mean_size": 6.7}, "RPBE against r²SCAN+rVV10": {"on_each_member's_sign": {"agree": 2, "disagree": 0}, "on_each_pair's_order": {"agree": 0, "disagree": 1}, "mean_difference": -0.39, "mean_absolute_difference_as_percent_of_the_mean_size": 12.5, "mean_absolute_difference_in_changes_between_members_as_percent_of_their_mean_size": 260.0}}}]}